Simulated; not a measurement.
{"formula": "SmPt2Si2", "space_group": "P4/nmm", "property": "phonon-limited electrical resistivity", "method": {"name": "An attempt at harmonic phonons and their coupling to the electrons by linear response in r²SCAN, without spin–orbit coupling, and then at the Boltzmann equation, whose result our own script scales to the converged plasma energy", "program": "our DFT code", "known_error": "In our tests, several metals that have been made had an imaginary phonon in PBEsol, and of the 48 that didn't, three had one in r²SCAN."}, "notes": ["Our DFT code relaxed the crystal again in r²SCAN, where its volume is the same. Linear response gave its harmonic phonons and their coupling to the electrons, on a mesh that stands for a supercell 12 Å wide. The electrons' smearing of 0.4 eV, with which the phonons were calculated, can hide a weak charge-density wave. For the sums over the Fermi surface, the phonons and their coupling were interpolated onto a much denser mesh.", "The 4f moments of Sm, which would scatter the carriers too, are left out. Spin–orbit coupling is left out, which may matter with Pt.", "The remaining notes are on the crystal's structure and ground state.", "Sm is calculated as trivalent, with its 4f electrons held in the core, so their moment and levels are left out. Its PAW file is pslibrary's, regenerated with an added f projector that was set by agreement with VASP.", "The ground state's values with spin–orbit coupling are our DFT code's without it, plus the changes that VASP finds in r²SCAN, since our DFT code can't add it with our PAW files that hold 4f electrons in the core."], "caution": "Some of these results are doubtful; see the notes after them.", "structure": {"origin_choice": 2, "cell": {"a": 4.224, "c": 9.8}, "sites": [["Sm", "2c", 0.25, 0.25, 0.255], ["Pt", "2a", 0.75, 0.25, 0], ["Pt", "2c", 0.25, 0.25, 0.6219], ["Si", "2b", 0.75, 0.25, 0.5], ["Si", "2c", 0.25, 0.25, 0.868]], "relaxed_in": "r²SCAN", "starting_structure": "a calculated one from the Materials Project"}, "values": {"resistivity_300K_microohm_cm": null}, "ground_state": {"method": "r²SCAN", "program": "our DFT code", "energy_above_hull_meV_per_atom": 0, "magnetic_order_without_4f_moments": "none"}, "notes_on_the_results": {"notes": ["No value is given. In r²SCAN it has an imaginary harmonic phonon, of 3.8i meV at q = (0.33, 0, 0) in the reciprocal axes of the cell that is given. The crystal may distort, or be held by its atoms' own motion, or the functional may be wrong. A mode this small can also come from too few k-points. In that phonon, Pt has 64% of the atoms' mean square displacement and Si 33%. That displacement is 100% in the plane of a and b. Of the mean square motion between Pt and its nearest neighbours (Si), 7% is along the bonds and the rest across them. There were 3 runs, in which the phonons' mesh, the k-points and the Fermi surface's mesh stood for supercells of the following widths. At 12, 36 and 95 Å, some phonons came out imaginary between the calculated wavevectors, and λ was 0.79. At 15, 31 and 93 Å, some phonons came out imaginary between the calculated wavevectors. At 20, 39 and 118 Å, a calculated phonon was imaginary, at 3.8i meV. The last run that gave numbers is the one at 12, 36 and 95 Å.", "The run's numbers follow all the same. They may be far off.", "By the Boltzmann equation, phonons give a perfect crystal 34.7 μΩ cm at 300 K, as the inverse of its mean conductivity. It is 29.4 in the plane of a and b, and 54.2 along c.", "Carriers, in r²SCAN: a plasma energy of 5.03 eV, 0.46 states per eV per atom at the Fermi level, and a root mean square speed of 0.61 × 10⁶ m/s. The plasma energy is a root mean square over directions. It is 5.57 in the plane of a and b, and 3.75 along c.", "Scattering: λ = 0.79, and λ_tr = 0.87 with each collision counted by how much it turns the current. Half of λ_tr comes from phonons under 9.3 meV. The lifetime, by Drude's formula, is 5.56 fs.", "In μΩ cm, the resistivity is 1207 λ_tr over the square of the plasma energy in eV, times 0.97 for how fully 300 K excites the phonons, and times 0.87 for the rest: the current favours the states that scatter least, and the bands change within kT of the Fermi level. With only the temperature and the phonons' excitation changed, as in Ziman's formula, it rises by 0.355% per K at 300 K, and falls to 6.83 μΩ cm at 77 K, where that formula errs high. Half of the resistivity at 77 K comes from phonons under 7.5 meV.", "The mean free path, weighted by the current, is 4.10 nm. A square wire 8 nm wide along a, the best of three directions at right angles, would have 41.4 μΩ cm, if its walls scatter every electron diffusely. Wires in other directions may differ: in our two tests on cubic metals, they gave up to 7% more in NiAl, and about twice as much in ReO₃.", "By Drude's formula, the resistivity is scaled from the plasma energy on the Fermi surface's mesh to the converged one. The mean free path isn't scaled, and its change with the mesh isn't given. With an eighth of the points on the mesh for the Fermi surface, the resistivity comes out within 1%, and the wire's differs by 1%. The full mesh's density of states is within 3% of the converged one. These numbers are from the run at 12, 36 and 95 Å. At q = (0, 0, 0.5), q = (0.5, 0, 0.5) and q = (0.5, 0.5, 0.5) in the reciprocal axes of the cell that is given, where a distortion would double the primitive cell, the phonons are merely interpolated, so an instability there could be missed. The usual correction of the interpolated phonons, from a finer mesh of k-points, couldn't be had, so they are interpolated plainly, which can put λ a fifth or more off."]}, "run_times": {"this_property": ["Our DFT code, r²SCAN single point, 2 runs (10 atoms): 7 s (64 k-points) and 14 s (486 k-points) on 4 vCPUs (AMD EPYC).", "Our DFT code, r²SCAN relaxation (10 atoms, 256 k-points, 4 steps): 10 s on 16 vCPUs (AMD EPYC).", "Our DFT code, r²SCAN DFPT electron–phonon coupling with its ground state, Boltzmann resistivity and Eliashberg equations (10 atoms, 216 k-points, 8-point q-mesh, 4,096-point fine k- and q-mesh): 21 min on 60 vCPUs (Intel Xeon).", "Our DFT code, r²SCAN DFPT electron–phonon coupling with its ground state, Boltzmann resistivity and Eliashberg equations, completed despite an imaginary phonon (10 atoms, 128 k-points, 16-point q-mesh, 3,456-point fine k- and q-mesh): 15 min on 60 vCPUs (Intel Xeon).", "Our DFT code, r²SCAN DFPT electron–phonon coupling with its ground state, Boltzmann resistivity and Eliashberg equations, stopped early after an imaginary phonon (10 atoms, 288 k-points, 36-point q-mesh): 6.6 min on 60 vCPUs (Intel Xeon).", "Together these used 43 vCPU-hours."]}}